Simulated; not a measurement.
{"material": "amorphous Si₅₂C₄₈ at 2.292 g/cm³", "family": "covalent amorphous films", "design": {"base": "C", "second": "Si", "second_percent": 52, "third": null, "third_percent": 0, "fourth": null, "fourth_percent": 0, "packing": 89}, "nominal_atomic_percent": {"C": 48.0, "Si": 52.0}, "method": "One cell of this glass, which learned potentials quenched from the melt and DFT then relaxed. One cell's values scatter about the glass's. Springs hindered gas molecules from forming while it was hot, and where there is Si they also hinder any O from bonding to C or H. The density is an input. So fast a quench leaves far more dangling bonds than a real film has, and the composition may really crystallise or unmix. VASP then calculated the cells in r²SCAN+rVV10 at one k-point, without spin. A cell counts as relaxed if no force is over 0.15 eV/Å. A learned potential proposes how the ions follow a strain or a field, and directions in which it slides are pinned. That can leave one cell's modulus a fifth too high. The moduli are Voigt's averages, an upper bound. Neighbours are counted within 0.4 Å of the sum of their covalent radii but not across four-membered rings, and their means are over the atoms other than hydrogen. The mean bond length averages each kind of bond's median, and leaves out bonds to hydrogen. The formation energy is from the elements' crystals and molecules, whose runs had their own cutoff and k-meshes, with no correction. The electrons' responses are plain r²SCAN's. The spectrum is of independent electrons on a finer mesh, with the empty bands raised by HSE06's shift. The index is at 633 nm, from ε∞ in a finite field, with that spectrum's dispersion. A defect's absorption can pull a cell's index below √ε∞.", "check_against_measurements": {"summary": "Against measurements on deposited films, at their measured densities, this method's mean error, and its root-mean-square error in a change, were: Young's modulus 15% high and 31% (9 cases, and 4 with no value); index 31% high and 76% (10 cases, and 7 with no value); dielectric constant κ 4% low and 23% (13 cases, and 1 with no value). Over amorphous materials of all sorts, they were 1% high and 2% for 50 bond lengths, and 1% high and 13% for 53 coordination numbers. The index did no better than predicting no change. No formation energy or thermal conductivity was compared.", "properties": {"Young's modulus": {"bar": "missed, with an error in a change of 31%, against a bar of 22% and 143% for predicting no change", "least_change_taken_as_resolved": "37%"}, "dielectric constant κ": {"bar": "missed, with an error in a change of 23%, against a bar of 15% and 40% for predicting no change", "least_change_taken_as_resolved": "27%"}, "mean bond length": {"bar": "missed, with an error in a change of 2.7% among films, against a bar of 2% and 22% for predicting no change", "least_change_taken_as_resolved": "4%"}, "mean coordination number": {"bar": "missed, with an error in a change of 13% (15% among films), against a bar of 10% and 69% for predicting no change", "least_change_taken_as_resolved": "17%"}}, "failed": {"refractive index": "an error in a change of 76%, against a bar of 3.5% and 18% for predicting no change"}}, "atoms_in_the_cell": {"C": 48, "Si": 52}, "density_g_per_cm3": 2.292, "youngs_modulus_gpa": 173.166, "mean_coordination": 3.74, "mean_bond_length_angstrom": 1.921, "formation_energy_ev_per_atom": 0.339, "pressure_gpa": -6.925, "bulk_modulus_gpa": 88.011, "shear_modulus_gpa": 73.872, "failures": [], "structure_from_the_learned_potential": {"cubic_cell_side_angstrom": 11.385, "positions_angstrom": {"C": [[7.021, 9.293, 6.396], [10.769, 0.996, 9.098], [0.747, 11.122, 6.226], [4.67, 7.03, 10.76], [2.831, 11.203, 0.1], [7.449, 7.719, 9.856], [6.983, 1.024, 7.828], [5.267, 2.824, 3.122], [8.128, 2.328, 4.614], [2.127, 5.436, 11.378], [3.349, 11.385, 3.096], [11.384, 3.771, 9.786], [6.808, 3.634, 6.981], [3.894, 9.941, 5.838], [5.106, 1.407, 5.436], [9.011, 5.112, 11.031], [7.28, 3.66, 1.661], [3.408, 8.385, 1.554], [2.123, 8.254, 9.762], [6.589, 9.046, 1.16], [3.999, 4.337, 5.582], [11.181, 5.524, 6.486], [10.861, 9.791, 8.392], [9.626, 3.004, 7.215], [2.226, 2.457, 4.477], [1.181, 2.619, 7.194], [10.603, 6.964, 9.333], [9.085, 11.212, 5.932], [4.298, 2.703, 8.109], [1.498, 8.155, 7.106], [4.789, 9.741, 10.21], [2.412, 11.14, 8.405], [6.748, 5.197, 4.451], [6.165, 0.725, 0.756], [2.414, 5.253, 8.196], [9.312, 1.993, 0.194], [6.43, 11.097, 3.794], [2.676, 5.427, 3.096], [10.077, 8.36, 5.894], [5.077, 7.366, 4.608], [5.382, 6.012, 1.962], [4.675, 7.442, 7.696], [8.349, 6.267, 7.296], [5.169, 6.021, 7.38], [2.192, 2.66, 1.487], [8.685, 10.534, 10.75], [2.517, 2.538, 9.981], [5.081, 3.606, 11.297]], "Si": [[9.536, 4.847, 6.546], [3.971, 4.468, 7.463], [9.575, 10.845, 9.194], [10.498, 5.336, 10.13], [3.962, 6.867, 2.897], [9.556, 1.667, 5.571], [2.919, 10.064, 9.894], [6.492, 1.64, 4.142], [4.84, 0.222, 10.869], [4.479, 11.15, 4.62], [2.609, 1.8, 8.275], [1.842, 4.328, 9.887], [7.703, 9.132, 11.03], [6.799, 5.336, 7.522], [0.573, 11.245, 8.213], [4.895, 8.628, 0.403], [2.293, 10.043, 6.68], [5.191, 5.681, 5.38], [4.139, 2.731, 4.676], [8.635, 3.6, 0.566], [7.864, 10.869, 7.495], [8.316, 7.845, 6.015], [5.644, 2.012, 7.075], [5.439, 8.02, 9.383], [6.177, 4.501, 2.831], [11.047, 2.653, 8.282], [4.397, 2.503, 10.01], [10.538, 10.071, 6.372], [7.608, 10.456, 5.065], [5.053, 8.606, 6.127], [2.738, 7.216, 8.144], [3.067, 10.271, 1.726], [6.912, 7.248, 1.846], [1.877, 1.597, 0.047], [2.301, 4.505, 1.547], [5.387, 5.439, 0.151], [8.238, 0.537, 0.462], [6.772, 10.794, 1.975], [7.599, 6.226, 11.191], [2.783, 7.17, 11.192], [5.84, 2.553, 1.279], [0.408, 8.28, 8.856], [10.948, 1.985, 10.732], [8.887, 7.138, 8.826], [7.004, 7.042, 4.186], [0.051, 7.29, 6.307], [7.976, 2.475, 7.724], [0.835, 1.59, 5.632], [2.601, 1.667, 2.889], [7.813, 3.976, 5.272], [2.35, 4.44, 4.629], [1.28, 4.544, 6.781]]}}, "structure_relaxed_by_dft": {"cubic_cell_side_angstrom": 11.385, "positions_angstrom": {"C": [[7.07, 9.23, 6.359], [10.744, 0.983, 9.136], [0.762, 11.149, 6.282], [4.607, 7.092, 10.723], [2.848, 11.237, 0.121], [7.41, 7.727, 9.82], [7.035, 1.066, 7.84], [5.247, 2.82, 3.17], [8.167, 2.308, 4.532], [2.141, 5.48, 0.042], [3.331, 0.046, 3.132], [0.031, 3.751, 9.842], [6.866, 3.651, 6.891], [3.901, 9.94, 5.856], [5.099, 1.43, 5.484], [8.8, 5.032, 10.682], [6.737, 3.63, 0.978], [3.398, 8.414, 1.571], [2.096, 8.295, 9.785], [6.588, 9.004, 1.17], [3.865, 4.394, 5.622], [11.379, 5.468, 6.358], [10.849, 9.788, 8.385], [9.672, 3.024, 7.202], [2.183, 2.49, 4.511], [1.238, 2.624, 7.296], [10.613, 6.935, 9.38], [9.108, 11.202, 5.928], [4.38, 2.743, 8.159], [1.537, 8.172, 7.132], [4.774, 9.756, 10.209], [2.432, 11.191, 8.46], [6.732, 5.123, 4.32], [6.108, 0.62, 0.814], [2.476, 5.293, 8.318], [9.26, 1.992, 0.218], [6.378, 11.095, 3.858], [2.703, 5.454, 3.073], [10.151, 8.315, 5.857], [5.097, 7.355, 4.586], [5.348, 6.057, 1.941], [4.693, 7.458, 7.683], [8.445, 6.236, 7.264], [5.225, 6.024, 7.404], [2.154, 2.69, 1.542], [8.675, 10.533, 10.764], [2.653, 2.605, 10.083], [5.36, 3.652, 0.026]], "Si": [[9.628, 4.821, 6.436], [4.006, 4.492, 7.529], [9.557, 10.842, 9.198], [10.453, 5.285, 10.08], [3.979, 6.93, 2.887], [9.588, 1.649, 5.512], [2.906, 10.088, 9.929], [6.51, 1.63, 4.196], [4.836, 0.21, 10.883], [4.479, 11.16, 4.657], [2.68, 1.824, 8.368], [1.881, 4.335, 9.986], [7.708, 9.117, 11.027], [6.863, 5.337, 7.471], [0.577, 11.255, 8.248], [4.889, 8.651, 0.398], [2.328, 10.086, 6.738], [5.187, 5.657, 5.341], [4.11, 2.735, 4.734], [8.344, 3.487, 0.137], [7.89, 10.888, 7.497], [8.374, 7.796, 5.992], [5.703, 2.062, 7.089], [5.432, 8.057, 9.362], [6.06, 4.482, 2.687], [11.032, 2.63, 8.335], [4.552, 2.507, 10.067], [10.557, 10.041, 6.396], [7.62, 10.457, 5.084], [5.067, 8.595, 6.105], [2.774, 7.265, 8.197], [3.049, 10.308, 1.758], [6.954, 7.249, 1.85], [1.892, 1.62, 0.075], [2.244, 4.528, 1.554], [5.32, 5.565, 0.131], [8.208, 0.487, 0.541], [6.804, 10.738, 2.043], [7.514, 6.242, 11.13], [2.769, 7.234, 11.225], [5.569, 2.285, 1.418], [0.395, 8.274, 8.859], [10.951, 1.95, 10.786], [8.872, 7.008, 8.892], [7.011, 7.0, 4.171], [0.16, 7.299, 6.268], [8.028, 2.523, 7.732], [0.851, 1.607, 5.693], [2.523, 1.673, 2.922], [7.869, 3.962, 5.172], [2.355, 4.447, 4.502], [1.277, 4.517, 7.14]]}}, "run_times": ["melt and quenches on learned NEPs in LAMMPS, and an anneal on PET-MAD-S 1.6, 6 runs (100 atoms): 4,670 to 5,058 s each on 4 vCPUs (AMD EPYC).", "r²SCAN+rVV10 relaxation in VASP, 6 runs (100 atoms): 372 to 2,454 s each on 16 vCPUs (AMD EPYC).", "r²SCAN response to a field in VASP, 4 runs (100 atoms): 767 to 2,257 s each on 16 vCPUs (AMD EPYC, Intel Xeon).", "r²SCAN response to a field in VASP (again, by damped steps, as the Born charges had missed their sum rule), 4 runs (100 atoms): 2,135 to 7,849 s each on 16 vCPUs (AMD EPYC, Intel Xeon).", "r²SCAN+rVV10 force constants in VASP, 4 runs (100 atoms): 570 to 889 s each on 16 vCPUs (AMD EPYC).", "r²SCAN+rVV10 elastic constants in VASP, 6 runs (100 atoms): 506 to 1,333 s each on 16 vCPUs (AMD EPYC, Intel Xeon).", "HSE06 levels in VASP, 4 runs (100 atoms): 82 to 129 s each on 16 vCPUs (AMD EPYC, Intel Xeon).", "r²SCAN optical spectrum in VASP, 4 runs (100 atoms): 282 to 467 s each on 16 vCPUs (AMD EPYC, Intel Xeon)."]}